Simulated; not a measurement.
{"formula": "ZrTi2Fe9", "space_group": "R-3m", "property": "electric field gradients and quadrupole couplings", "method": {"name": "r²SCAN", "program": "dft", "known_error": "In our tests on 74 crystals, none a known magnet or with a U, 83 quadrupole couplings lay typically 10% from the measured ones, but small ones can be far off, and in four salts with nearly degenerate d orbitals Fe's Mössbauer splittings were mostly 1.6 to 3 times too large."}, "notes": ["The gradients are for atoms at rest. Vzz is the tensor's principal value of largest size. A coupling is the size of eQVzz/h, for the isotope's tabulated quadrupole moment Q (Stone, IAEA, INDC(NDS)-0833, 2021). A site's number counts its element's sites in the structure's order.", "At Zr, Fe1, Fe2 and Fe3, a coarser mesh of k-points may change the gradient by up to a quarter, or by 0.04 × 10²¹ V/m² where it is small.", "The gradients are those of the magnetic state, whose order, uneven filling of the orbitals or slight distortion can give a site a gradient or an asymmetry that the structure's symmetry forbids. Where it makes a site's atoms differ, the largest is given. An NQR line leaves out the hyperfine field of that order, which would split it.", "The remaining notes are on the crystal's structure and ground state.", "r²SCAN puts the magnetic metals Cr, Fe and Co too low in energy beside many of their compounds, so one that has been made can seem unstable, most of all where that element is among its competing phases.", "r²SCAN can give a metal moments that are too large, or that the real one lacks, and can choose the wrong order."], "values": {"sites": {"Zr": {"Vzz_1e21_V_per_m2": 7.57, "asymmetry": 0.0, "isotope": "91Zr", "quadrupole_coupling_size_MHz": 32.2, "highest_NQR_line_MHz": 9.67}, "Ti": {"Vzz_1e21_V_per_m2": 0.27, "asymmetry": 0.0, "Vzz_axis": "along c", "isotope": "49Ti", "quadrupole_coupling_size_MHz": 1.64, "highest_NQR_line_MHz": 0.351}, "Fe1": {"Vzz_1e21_V_per_m2": -7.0, "asymmetry": 0.0}, "Fe2": {"Vzz_1e21_V_per_m2": -6.06, "asymmetry": 0.0}, "Fe3": {"Vzz_1e21_V_per_m2": -5.97, "asymmetry": 0.58}}}, "structure": {"cell": {"a": 4.875, "c": 23.59}, "sites": [["Zr", "3a", 0, 0, 0], ["Ti", "6c", 0, 0, 0.1438], ["Fe", "3b", 0, 0, 0.5], ["Fe", "6c", 0, 0, 0.3331], ["Fe", "18h", 0.1653, 0.8347, 0.2481]], "relaxed_in": "r²SCAN", "starting_structure": "a calculated one from the Alexandria database"}, "ground_state": {"method": "r²SCAN", "program": "dft", "energy_above_hull_meV_per_atom": 25, "magnetic_order": "ferrimagnetic"}, "run_times": {"this_property": ["r²SCAN single point with electric field gradients, 2 runs (12 atoms, spin-polarised): 24 s (500 k-points) and 43 s (1,323 k-points) on 16 vCPUs (AMD EPYC)."]}}